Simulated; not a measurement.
{"formula": "Ag2GeS3", "space_group": "Cmc2_1", "property": "relaxed structure and ground state", "method": {"name": "LDA", "program": "dft", "in_general": "The crystal is relaxed with density functional theory in a plane-wave PAW code, using LDA, the local density approximation, with spin. DFT starts from a learned potential's guess (PET-MAD or PET-OMat) where that lies near the starting structure, and from the starting structure too where the guess goes far. A few collinear magnetic orders are tried wherever a moment survives, and the relaxation keeps the starting symmetry unless such an order lowers it. All this is at 0 K, for perfectly ordered crystals, without zero-point energy, spin–orbit coupling, a Hubbard U or long-range dispersion forces.", "caveats": ["Its PAW files were made for PBE, and in tests two programs' LDA formation energies typically differed by 0.01 eV per atom, and by 0.02 in oxides."]}, "structure": {"cell": {"a": 11.536, "b": 6.801, "c": 6.373}, "sites": [["Ag", "8b", 0.1564, 0.1591, 0], ["Ge", "4a", 0, 0.3355, 0.4689], ["S", "4a", 0, 0.3531, 0.8349], ["S", "8b", 0.1597, 0.1847, 0.3828]], "relaxed_in": "LDA", "starting_structure": "a calculated one from the Materials Project", "before_relaxation": {"space_group": "Cmc2_1", "cell": {"a": 11.824, "b": 7.03, "c": 6.446}, "sites": [["Ag", "8b", 0.1554, 0.1498, 0], ["Ge", "4a", 0, 0.3392, 0.4721], ["S", "4a", 0, 0.3598, 0.8358], ["S", "8b", 0.1563, 0.1938, 0.3896]]}}, "values": {"volume_Å3_per_atom": 20.83, "density_g_per_cm3": 5.11, "formation_energy_eV_per_atom": -0.23, "band_gap_eV": 0.36, "least_direct_gap_eV": 0.53, "magnetic_order": "none"}, "notes_on_the_results": {"notes": ["Relaxed Ag₂GeS₃: space group Cmc2_1, 12 atoms in the primitive cell, 20.83 Å³ per atom, 5.11 g/cm³", "Neighbours: Ag has 4 S (2 at 2.45, 1 at 2.47 and 1 at 2.49 Å) [AgS₄ tetrahedron, angles 105 to 113°]. Ge has 4 S (2 at 2.18, 1 at 2.28 and 1 at 2.34 Å) [GeS₄ tetrahedron, angles 106 to 115°]. S1 has 2 Ge at 2.28 and 2.34 Å and 2 Ag at 2.47 Å. S2 has 1 Ge at 2.18 Å and 3 Ag (2 at 2.45 and 1 at 2.49 Å). The shortest Ag–Ag distance is 3.61 Å, Ag–Ge 3.69 Å and Ge–Ge 3.89 Å.", "Formation energy: −0.230 eV per atom, from fcc Ag (space group Fm-3m), Ge (space group Fd-3m) and orthorhombic S₈ (space group Fddd).", "Magnetism: no moments survive from a start with parallel spins.", "Band gap (LDA): 0.36 eV, indirect, from a point near k = (1, 0.25, 0) to Γ. The least direct gap is 0.53 eV, at Γ. Here k is in the reciprocal axes of the conventional cell."]}, "run_times": {"this_calculation": ["LDA single point, 5 runs (12 atoms): from 7 s (48 k-points, light settings) to 56 s (36 k-points, spin-polarised) on 4 vCPUs (Intel Xeon), summing to 2.0 min.", "LDA relaxation (12 atoms, 72 k-points, 7 steps): 34 s on 4 vCPUs (Intel Xeon).", "LDA single point with band energies, 2 runs (12 atoms, 90 k-points): 23 s (bands at 15 k-points) and 1.8 min (bands at 101 k-points) on 4 vCPUs (Intel Xeon).", "Together these used 19 vCPU-minutes."]}}